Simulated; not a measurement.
{"material": "MoSeTe on ZrSeS", "family": "stacked monolayers of transition-metal dichalcogenides", "design": {"first": "ZrSeS", "second": "MoSeTe"}, "what": "The band offsets of one monolayer on another. The barrier for an electron is the second sheet's conduction edge less the first's, and for a hole the first's valence edge less the second's. Where a sheet's two faces are of different elements, the one named last faces the other sheet. A polar sheet's free structure may be given either way up. No sheet's stability was tested. Structures are Cartesian, in Å.", "method": "Each free sheet is relaxed in r²SCAN+rVV10 within its structure type, after a rough relaxation in PBEsol. Its band edges against the vacuum are HSE06's, with r²SCAN's shift by spin–orbit coupling. A slightly strained common cell, relaxed in r²SCAN+rVV10, adds the dipole that joining makes. It stands for a twisted or incommensurate stack, on which the spacing and binding depend. The sheets' mixing of states and screening of each other are left out, as are excitons, and an alloy is one ordered cell. All is in VASP, without spin polarisation.", "check_against_measurements": {"summary": "Five measured barriers for electrons, all between dichalcogenides of Mo, W or Pt, were missed by 0.07 eV on average, and the difference between two that share a sheet by 0.13 eV, against 0.29 for predicting no change. Three are differences of excitons' energies that neglect their binding, so are probably too small (Baranowski 2017, Catanzaro 2023, Zhao 2024), one is converted from a valence offset (Li 2021, with Goryca 2019's gaps), and the only one from tunnelling spectra was missed by 0.26 eV (Zhang 2025). No polar sheet, no sheet of Zr, Hf or Pd, and no gap or binding energy was checked.", "properties": {"barrier for electrons": {"bar": "missed, with only five measured junctions and four independent changes, where it asks for six of each (their error in a change was 0.13 eV, against 0.29 for predicting none)", "least_change_taken_as_resolved": "0.3 eV"}}, "failed": {"barrier for holes": "an error in a change of 1.12 eV, against a bar of 0.35 and 1.07 for predicting no change, mostly through three doubtful measurements among nine"}}, "caution": "Some of these results are doubtful; see the notes after them.", "first": {"name": "ZrSeS", "formula": "ZrSeS", "structure_type": "octahedra, like CdI₂", "edges_against_the_facing_vacuum_eV": {"r2SCAN": {"valence": -6.17, "conduction": -5.092}, "HSE06": {"valence": -6.421, "conduction": -4.932}, "HSE06_with_spin_orbit_shift": {"valence": -6.305, "conduction": -4.929}}, "edges_in_this_cell's_zone": ["Γ", "M"], "gap_eV": 1.376, "least_direct_gap_eV": 1.981, "vacuum_rise_from_far_to_facing_side_eV": -0.084, "before_relaxing": {"symbols": ["S", "Zr", "Se"], "cell": [[3.6751, 0.0, 0.0], [-1.83755, 3.18273, 0.0], [0.0, 0.0, 17.151943]], "positions": [[-0.0, 2.12182, 7.0], [0.0, 0.0, 8.450097], [1.83755, 1.06091, 10.151943]]}, "relaxed": {"symbols": ["S", "Zr", "Se"], "cell": [[3.73564, 0.0, 0.0], [-1.86782, 3.235159, 0.0], [0.0, 0.0, 17.006284]], "positions": [[-0.0, 2.156773, 7.0], [-0.0, 0.0, 8.38677], [1.86782, 1.078386, 10.006284]]}}, "second": {"name": "MoSeTe", "formula": "MoTeSe", "structure_type": "trigonal prisms, like MoS₂", "edges_against_the_facing_vacuum_eV": {"r2SCAN": {"valence": -4.926, "conduction": -3.547}, "HSE06": {"valence": -5.104, "conduction": -3.388}, "HSE06_with_spin_orbit_shift": {"valence": -4.988, "conduction": -3.395}}, "edges_in_this_cell's_zone": ["K", "K"], "gap_eV": 1.592, "least_direct_gap_eV": 1.592, "vacuum_rise_from_far_to_facing_side_eV": -0.82, "before_relaxing": {"symbols": ["Se", "Mo", "Te"], "cell": [[3.3536, 0.0, 0.0], [-1.6768, 2.904303, 0.0], [0.0, 0.0, 17.613473]], "positions": [[-0.0, 1.936202, 7.0], [0.0, 0.0, 8.674731], [-0.0, 1.936202, 10.613473]]}, "relaxed": {"symbols": ["Se", "Mo", "Te"], "cell": [[3.423682, 0.0, 0.0], [-1.711841, 2.964995, 0.0], [0.0, 0.0, 17.458476]], "positions": [[-0.0, 1.976664, 7.0], [-0.0, 0.0, 8.606471], [-0.0, 1.976664, 10.458476]]}}, "alignment": "type II, with electrons in ZrSeS and holes in MoSeTe, 0.27 eV apart", "barriers_from_first_into_second_eV": {"electron": 1.319, "hole": -1.103}, "stack": {"principal_strains": [[0.0198, 0.0198], [-0.0187, -0.0187]], "spacing_A": 3.602, "rigid_binding_meV_per_A2": 15.66, "rise_of_second_sheet_by_the_dipole_eV": -0.215, "before_relaxing": {"symbols": ["S", "Zr", "Se", "S", "Zr", "Se", "S", "Zr", "Se", "S", "Zr", "Se", "S", "Zr", "Se", "S", "Zr", "Se", "S", "Zr", "Se", "Se", "Mo", "Te", "Se", "Mo", "Te", "Se", "Mo", "Te", "Se", "Mo", "Te", "Se", "Mo", "Te", "Se", "Mo", "Te", "Se", "Mo", "Te", "Se", "Mo", "Te", "Se", "Mo", "Te"], "cell": [[10.079171, 0.0, 0.0], [-5.039585, 8.728819, 0.0], [0.0, 0.0, 23.95676]], "positions": [[4.319645, 0.831316, 10.006284], [6.479467, 1.246974, 8.619514], [5.039586, 2.909606, 7.0], [3.599704, 4.572238, 10.006284], [5.759527, 4.987897, 8.619514], [4.319646, 6.650529, 7.0], [0.719941, 2.07829, 10.006284], [2.879763, 2.493948, 8.619514], [1.439882, 4.156581, 7.0], [2.879764, 8.313161, 10.006284], [0.0, 0.0, 8.619514], [8.63929, 1.662632, 7.0], [0.0, 5.819213, 10.006284], [2.159823, 6.234871, 8.619514], [0.719942, 7.897503, 7.0], [7.199408, 3.325264, 10.006284], [-0.719941, 3.740922, 8.619514], [-2.159822, 5.403555, 7.0], [-3.599704, 7.066187, 10.006284], [-1.439881, 7.481845, 8.619514], [2.159823, 0.415658, 7.0], [-1.369861, 5.019344, 16.95676], [-3.049723, 5.989213, 15.350289], [-1.369861, 5.019344, 13.498284], [1.989863, 5.019344, 16.95676], [0.31, 5.989213, 15.350289], [1.989863, 5.019344, 13.498284], [5.349587, 5.019344, 16.95676], [3.669724, 5.989213, 15.350289], [5.349587, 5.019344, 13.498284], [0.310001, 2.109737, 16.95676], [-1.369862, 3.079606, 15.350289], [0.310001, 2.109737, 13.498284], [3.669725, 2.109737, 16.95676], [1.989862, 3.079606, 15.350289], [3.669725, 2.109737, 13.498284], [7.029448, 2.109737, 16.95676], [5.349586, 3.079606, 15.350289], [7.029448, 2.109737, 13.498284], [-3.049723, 7.92895, 16.95676], [0.31, 0.17, 15.350289], [-3.049723, 7.92895, 13.498284], [0.310001, 7.92895, 16.95676], [3.669724, 0.17, 15.350289], [0.310001, 7.92895, 13.498284], [3.669725, 7.92895, 16.95676], [7.029448, 0.17, 15.350289], [3.669725, 7.92895, 13.498284]]}, "relaxed": {"symbols": ["S", "Zr", "Se", "S", "Zr", "Se", "S", "Zr", "Se", "S", "Zr", "Se", "S", "Zr", "Se", "S", "Zr", "Se", "S", "Zr", "Se", "Se", "Mo", "Te", "Se", "Mo", "Te", "Se", "Mo", "Te", "Se", "Mo", "Te", "Se", "Mo", "Te", "Se", "Mo", "Te", "Se", "Mo", "Te", "Se", "Mo", "Te", "Se", "Mo", "Te"], "cell": [[10.079171, 0.0, 0.0], [-5.039585, 8.728819, 0.0], [0.0, 0.0, 24.05867]], "positions": [[4.318977, 0.827957, 9.948319], [6.47906, 1.245189, 8.586711], [5.039621, 2.909492, 7.0], [3.600305, 4.573024, 9.948606], [5.760953, 4.988061, 8.586844], [4.319359, 6.650785, 7.000413], [0.724577, 2.07775, 9.937748], [2.879872, 2.495288, 8.586309], [1.439769, 4.157955, 7.000401], [2.875107, 8.317052, 9.942871], [0.000828, -0.000245, 8.585], [8.639509, 1.663057, 7.000607], [0.001949, 5.820151, 9.949177], [2.160174, 6.234185, 8.588249], [0.72001, 7.896758, 7.00003], [7.202472, 3.327812, 9.945922], [-0.721302, 3.741521, 8.586876], [-2.158435, 5.404277, 7.000251], [-3.602397, 7.062428, 9.944246], [-1.438354, 7.483003, 8.588402], [2.160988, 0.414497, 7.000473], [-1.370902, 5.019958, 17.056662], [-3.050047, 5.990059, 15.427164], [-1.37259, 5.018843, 13.54323], [1.988522, 5.019705, 17.056735], [0.308794, 5.989087, 15.425401], [1.987349, 5.019229, 13.543239], [5.349198, 5.019039, 17.057005], [3.669952, 5.986905, 15.427559], [5.351444, 5.019603, 13.543644], [0.308898, 2.110303, 17.05867], [-1.372817, 3.080276, 15.429813], [0.306804, 2.109887, 13.557361], [3.669429, 2.110115, 17.057196], [1.989614, 3.080856, 15.429325], [3.668157, 2.112543, 13.545563], [7.027989, 2.108849, 17.05751], [5.349528, 3.079967, 15.427141], [7.029002, 2.105269, 13.547582], [-3.048939, 7.929073, 17.057554], [0.310877, 0.169633, 15.43197], [-3.046803, 7.933463, 13.549348], [0.309451, 7.928338, 17.0562], [3.671863, 0.171799, 15.427168], [0.311533, 7.928089, 13.540794], [3.669016, 7.927513, 17.057913], [7.029812, 0.168023, 15.428082], [3.673979, 7.926415, 13.551508]]}}, "notes_on_the_results": {"warnings": ["Whatever its alignment is said to be, the junction has next to no gap, by HSE06's or r²SCAN's edges or at the k-points of the strained stack. Electrons can then cross between the sheets, which the stack's coarse k-mesh counts badly, so the dipole, the barriers and the type of alignment are unreliable."]}, "run_times": ["r²SCAN+rVV10 relaxation of a free sheet in VASP, on 9×9 k-points, 2 runs (3 atoms): 276 to 398 s each on 16 vCPUs (AMD EPYC, Intel Xeon).", "r²SCAN and HSE06 bands of a free sheet in VASP, on 12×12 k-points (3 atoms): 125 s on 16 vCPUs (Intel Xeon).", "r²SCAN bands of a free sheet with spin–orbit coupling in VASP, on 24×24 k-points (3 atoms): 272 s on 16 vCPUs (AMD EPYC).", "r²SCAN and HSE06 bands of a free sheet in VASP, on 18×18 k-points (3 atoms): 312 s on 16 vCPUs (Intel Xeon).", "r²SCAN bands of a free sheet with spin–orbit coupling in VASP, on 36×36 k-points (3 atoms): 416 s on 16 vCPUs (Intel Xeon).", "r²SCAN+rVV10 search for the stack's spacing in VASP, on 2×2 k-points (48 atoms): 1,256 s on 16 vCPUs (AMD EPYC).", "r²SCAN+rVV10 relaxation of the stack in VASP, on 2×2 k-points (48 atoms): 1,402 s on 16 vCPUs (AMD EPYC).", "r²SCAN+rVV10 energy and dipole of the stack in VASP, on 2×2 k-points (48 atoms): 3,859 s on 16 vCPUs (AMD EPYC).", "r²SCAN+rVV10 energy and dipole of the stack's lower sheet in VASP, on 2×2 k-points (21 atoms): 196 s on 16 vCPUs (AMD EPYC).", "r²SCAN+rVV10 energy and dipole of the stack's upper sheet in VASP, on 2×2 k-points (27 atoms): 387 s on 16 vCPUs (Intel Xeon)."]}